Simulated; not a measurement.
{"formula": "Sc2Zn5Al", "space_group": "Amm2", "property": "phonon-limited electrical resistivity", "method": {"name": "Harmonic phonons and their coupling to the electrons by linear response in r²SCAN, without spin–orbit coupling, and then the Boltzmann equation, whose result our own script scales to the converged plasma energy", "program": "dft", "known_error": "In our tests it gave 0.35 to 1.6 times the measured resistivities of 37 compounds, and typically 0.85 times."}, "notes": ["The mesh of phonons stands for a supercell 12 Å wide. The electrons' smearing of 0.4 eV, with which the phonons were calculated, can hide a weak charge-density wave. For the sums over the Fermi surface, the phonons and their coupling were interpolated onto a much denser mesh.", "The resistivity that is given without an axis is the inverse of the conductivity's mean over directions, the mean free path is a mean too, and the plasma energy a root mean square.", "In our tests on 20 superconductors, λ in r²SCAN was typically 1.5 times the value inferred from experiment."], "caution": "Some of these results are doubtful; see the notes after them.", "values": {"resistivity_300K_microohm_cm": 22, "resistivity_by_axis_300K_microohm_cm": {"a": 21, "b": 26, "c": 19}, "resistivity_rise_300K_percent_per_K": 0.36, "resistivity_77K_microohm_cm": 3.4, "resistivity_of_8nm_wire_along_best_of_three_axes_300K_microohm_cm": 33, "current_weighted_mean_free_path_300K_nm": 7.4, "drude_lifetime_300K_fs": 11, "electronic_thermal_conductivity_by_wiedemann_franz_300K_W_per_m_K": 34, "plasma_energy_eV": 4.6, "plasma_energy_by_axis_eV": {"a": 4.8, "b": 4.2, "c": 4.9}, "root_mean_square_fermi_speed_1e6_m_per_s": 0.55, "states_of_both_spins_at_fermi_level_per_eV_per_atom": 0.43, "electron_phonon_coupling_lambda": 0.4, "transport_electron_phonon_coupling": 0.41, "phonon_energy_below_which_half_of_the_transport_coupling_lies_meV": 15, "phonon_energy_below_which_half_of_the_resistivity_at_77K_lies_meV": 13}, "structure": {"cell": {"a": 4.344, "b": 6.116, "c": 9.805}, "sites": [["Sc", "2a", 0, 0, 0], ["Sc", "2b", 0.5, 0, 0.2903], ["Zn", "2a", 0, 0, 0.4751], ["Zn", "4d", 0, 0.2196, 0.735], ["Zn", "4e", 0.5, 0.2167, 0.5538], ["Al", "2b", 0.5, 0, 0.8103]], "relaxed_in": "r²SCAN", "starting_structure": "a calculated one from the Open Quantum Materials Database"}, "ground_state": {"method": "r²SCAN", "program": "dft", "energy_above_hull_meV_per_atom": 37, "magnetic_order": "none"}, "notes_on_the_results": {"notes": ["The values aren't for the structure given, but for the one to which it relaxes again in r²SCAN, where its volume is 0.2% smaller and its cell's proportions change by 3%.", "In μΩ cm, the resistivity is 1207 times the transport coupling, λ_tr, over the square of the plasma energy in eV, times 0.95 for how fully 300 K excites the phonons, and times 0.99 for the rest: the current favours the states that scatter least, and the bands change within kT of the Fermi level. The rise with temperature and the value at 77 K are by Ziman's formula, which at 77 K lay 10 to 80% above the full Boltzmann equation in our tests.", "The wire is a square one along c, the best of three directions at right angles, whose walls scatter every electron diffusely. Wires in other directions may differ: in our two tests on cubic metals, they gave up to 7% more in NiAl, and about twice as much in ReO₃.", "The mean free path isn't scaled to the converged plasma energy, and its convergence with the mesh for the Fermi surface wasn't checked. With an eighth of the points on the mesh for the Fermi surface, the resistivity comes out within 1%, and the wire's differs by under 1%. The full mesh's density of states is within 3% of the converged one. The phonons' own mesh wasn't refined. At q = (0.5, 0, 0), q = (0.5, 0, 1) and q = (0.5, 0.5, 0.5) in the reciprocal axes of the cell that is given, where a distortion would double the primitive cell, the phonons are merely interpolated, so an instability there could be missed."]}, "run_times": {"this_property": ["r²SCAN single point, 2 runs (8 atoms): 8 s (72 k-points) and 29 s (672 k-points) on 4 vCPUs (Intel Xeon).", "r²SCAN relaxation (8 atoms, 300 k-points, 6 steps): 13 s on 16 vCPUs (Intel Xeon).", "r²SCAN DFPT electron–phonon coupling with its ground state, Boltzmann resistivity and Eliashberg equations (8 atoms, 324 k-points, 12-point q-mesh, 6,144-point fine k- and q-mesh): 15 min on 60 vCPUs (Intel Xeon).", "Together these used 15 vCPU-hours."]}}